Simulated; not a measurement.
{"formula": "TlF", "space_group": "Pbcm", "property": "orbital make-up of the electronic states", "method": {"name": "r²SCAN+rVV10, with Löwdin's projections of the states", "program": "our DFT code", "known_error": "In our tests on 61 crystals, our DFT code and VASP agreed within 0.05 eV on a centre and 1 point on a share nine times in ten, but another choice of orbitals often changes a share by 10 to 60% of itself, and typically moves a centre by 0.1 eV, or by 0.3 for an early metal's d and 0.7 for a metal's p."}, "notes": ["Our DFT code projects the states on free atoms' orbitals, made orthogonal by Löwdin's method, and our own script averages over energy, so counts and shares are approximate.", "A shell's centre is the mean energy of the middle 80% of its filled states, over all its element's atoms, and its marks are the means around their 10% and 90% points. Its count includes its share of the bonds, so a formally empty shell has one too.", "What a shell has below the lowest energy that is counted, as in the 2s bands of N, O and F, is left out, so its count can be short.", "Energies are from the valence-band top, and states are counted down to −12 eV, or −17 for Tl 6s. A shell may have gaps between its marks, so its centre is a mean and needn't be a level. Weight in a distant band can pull a mark far out, and the centre too.", "The shares of the highest filled and the lowest empty state are means over any states that are degenerate with them. Those within 0.3 eV can differ, since a flatter band nearby can outweigh that state.", "The rest of the states lies in shells that aren't named, such as most elements' outer s, or in no orbital, as between the atoms.", "These states are calculated without spin–orbit coupling, which would split Tl 6p.", "The remaining notes are on the crystal's structure and ground state.", "Without spin–orbit coupling, the gap in r²SCAN+rVV10 of a halide of Tl or Pb is typically about 10% too narrow.", "With spin–orbit coupling a gap in r²SCAN+rVV10 is usually too narrow, so it needn't be nearer the real one than the gap without."], "values": {"filled_shells": {"Tl 6s": {"electrons_per_atom": 1.7, "centre_eV": -2.51, "lower_mark_eV": -5.1, "upper_mark_eV": -0.2}, "Tl 6p": {"electrons_per_atom": 0.7, "centre_eV": -2.83, "lower_mark_eV": -5.0, "upper_mark_eV": -0.6}, "F 2p": {"electrons_per_atom": 5.6, "centre_eV": -2.77, "lower_mark_eV": -4.6, "upper_mark_eV": -1.1}}, "shares_within_0.3_eV_of_the_valence_band_top_percent": {"Tl 6s": 59, "F 2p": 35, "Tl 6p": 5, "the rest": 1}, "shares_within_0.3_eV_of_the_conduction_band_bottom_percent": {"Tl 6p": 82, "F 2p": 5, "Tl 6s": 2, "the rest": 11}, "shares_of_the_highest_filled_state_percent": {"Tl 6s": 62, "F 2p": 34, "Tl 6p": 3, "the rest": 1}, "shares_of_the_lowest_empty_state_percent": {"Tl 6p": 84, "F 2p": 4, "the rest": 12}}, "structure": {"cell": {"a": 6.051, "b": 5.384, "c": 5.022}, "sites": [["Tl", "4d", 0.2384, 0.0132, 0.25], ["F", "4d", 0.3637, 0.5689, 0.25]], "relaxed_in": "r²SCAN+rVV10", "starting_structure": "a measured one from the Crystallography Open Database"}, "ground_state": {"method": "r²SCAN+rVV10", "program": "our DFT code", "energy_above_hull_meV_per_atom": 0, "magnetic_order": "none"}, "notes_on_the_results": {"notes": ["The remaining notes are on the crystal's structure and ground state.", "Its volume ends 6% smaller than in the measured structure from which it began. The calculation leaves out thermal and zero-point expansion."]}, "run_times": {"this_property": ["Our DFT code, r²SCAN+rVV10 single point with density of states (8 atoms, 100 k-points, 1,089-point k-mesh for the density of states): 11 s on 16 vCPUs (AMD EPYC)."]}}